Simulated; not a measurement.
{"formula": "Ba2PdSn2", "space_group": "C2/m", "property": "relaxed structure and formation energy", "method": {"name": "r²SCAN", "program": "dft", "known_error": "On alloys and other crystals with few anions or none in our tests, it missed measured formation enthalpies by 0.05 eV per atom and volumes by 1.5% on average. Its competing phases and elements may have used any of our builds. Put on one zero, their energies agreed within 0.13 meV per atom in nine of ten, but about one magnetic run in fifty ended in another state."}, "notes": ["A learned potential took the relaxation's first steps, and DFT finished it. No distortion of lower symmetry was looked for, except any that an order of spins or orbitals brings, so the crystal may be unstable against one.", "The values with spin–orbit coupling rest on a further run, with no atom moved. All the others leave it out.", "The hull is built from a list of measured and predicted phases of these elements, in the same method. Most of those were relaxed by a learned potential and then loosely by DFT, which in a few left the potential's cell as it was.", "In our tests the cohesive energies of 22 transition metals missed by 0.4 eV per atom on average, and a compound carries its elements' errors in proportion.", "The states at the Fermi level are averaged over about 0.1 eV.", "A label such as Ba1 counts that element's sites, in the structure's order.", "The formation energy is relative to bcc Ba, fcc Pd (ferromagnetic in r²SCAN, unlike the real metal; the moments lower that metal by about 10 meV per Pd atom) and grey Sn.", "Our list of phases has no other structure of this formula, so none was compared.", "r²SCAN puts grey tin, the reference for Sn, about 0.1 eV per atom too far below white tin, the metal (against the real difference in Mehl et al., arXiv:2010.07168). So a metal's formation energy can be about 0.1 eV too high for each Sn atom, as our fit to measured intermetallics also finds, with a wide scatter. That changes its energy above the hull only where elemental Sn is a competing phase."], "values": {"formation_energy_eV_per_atom": -0.756, "energy_above_hull_meV_per_atom": 81, "cohesive_energy_eV_per_atom": 3.7, "band_gap_eV": 0.0, "states_at_fermi_level_per_eV_per_atom": 0.35, "unenhanced_sommerfeld_coefficient_mJ_per_K2_per_mol_of_atoms": 0.83, "density_g_per_cm3": 6.22, "volume_Å3_per_atom": 33.01, "magnetic_order": "none", "formation_energy_with_spin_orbit_eV_per_atom": -0.756, "band_gap_with_spin_orbit_eV": 0.0, "states_at_fermi_level_with_spin_orbit_per_eV_per_atom": 0.35, "dimensions_of_bonding": 3, "is_polar": false, "nearest_neighbours_Å": {"Pd–Sn": 2.72, "Ba–Pd": 3.38, "Ba–Sn": 3.48}, "neighbours": {"Ba1": "3 Pd (2 at 3.38 and 1 at 3.79 Å), 7 Sn at 3.56 to 4.11 Å and 4 Ba (1 at 3.85 and 3 at 4.30 Å) [1 more Sn at 4.89 Å]", "Ba2": "6 Sn at 3.48 to 3.66 Å, 2 Pd at 3.51 Å and 6 Ba (3 at 4.30, 2 at 4.38 and 1 at 4.46 Å)", "Pd": "4 Sn (1 at 2.72, 1 at 2.79 and 2 at 2.86 Å) and 5 Ba (2 at 3.38, 2 at 3.51 and 1 at 3.79 Å)", "Sn1": "3 Pd (1 at 2.72 and 2 at 2.86 Å), 2 Sn at 3.10 Å and 6 Ba at 3.59 to 4.11 Å [1 more Ba at 4.89 Å]", "Sn2": "1 Pd at 2.79 Å, 1 Sn at 2.93 Å (Pd–Sn–Sn 118°) and 7 Ba at 3.48 to 3.66 Å"}, "lowest_mixture_of_other_formulas": [{"formula": "BaPdSn", "space_group": "P2_1/c", "share_of_atoms": 0.6, "formation_energy_eV_per_atom": -0.83, "structure_is_from": "OQMD"}, {"formula": "BaSn", "space_group": "Cmcm", "share_of_atoms": 0.4, "formation_energy_eV_per_atom": -0.846, "structure_is_from": "the Materials Project"}], "energy_above_that_mixture_meV_per_atom": 81}, "structure": {"cell": {"a": 12.444, "b": 4.714, "c": 11.988, "beta": 110.17}, "sites": [["Ba", "4i", 0.0305, 0, 0.1688], ["Ba", "4i", 0.1838, 0, 0.6162], ["Pd", "4i", 0.3374, 0, 0.1749], ["Sn", "4i", 0.2842, 0, 0.9349], ["Sn", "4i", 0.4767, 0, 0.6119]], "relaxed_in": "r²SCAN", "before_relaxation": {"source": "a calculated one from the Alexandria database", "space_group": "C2/m", "cell": {"a": 12.511, "b": 4.812, "c": 12.115, "beta": 113.79}, "sites": [["Ba", "4i", 0.0143, 0, 0.1651], ["Ba", "4i", 0.1877, 0, 0.6122], ["Pd", "4i", 0.3105, 0, 0.1695], ["Sn", "4i", 0.2987, 0, 0.9379], ["Sn", "4i", 0.4848, 0, 0.6161]]}}, "notes_on_the_results": {"notes": ["No moments survive from a start with parallel spins."]}, "run_times": {"relaxation_and_ground_state": ["The learned potential PET-MAD, first guess at the structure, which DFT may not use (10 atoms): 14 s on 4 vCPUs (Intel Xeon).", "r²SCAN single point, 2 runs (10 atoms): 18 s (30 k-points, spin-polarised) and 18 s (120 k-points, light settings) on 4 vCPUs (AMD EPYC).", "r²SCAN single point, 2 runs (10 atoms): 10 s (120 k-points, spin-polarised, light settings) and 12 s (288 k-points) on 16 vCPUs (AMD EPYC).", "r²SCAN relaxation (10 atoms, 135 k-points, 9 steps): 24 s on 16 vCPUs (AMD EPYC).", "r²SCAN single point with band energies (10 atoms, 180 k-points, bands at 218 k-points): 21 s on 16 vCPUs (AMD EPYC).", "r²SCAN single point with density of states (10 atoms, 81 k-points, 648-point k-mesh for the density of states): 22 s on 16 vCPUs (AMD EPYC).", "r²SCAN+SOC single point with density of states (10 atoms, 81 k-points, 648-point k-mesh for the density of states): 51 s on 16 vCPUs (AMD EPYC).", "Together these used 41 vCPU-minutes."]}}